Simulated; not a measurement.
{"formula": "Cs2Cu2Si8O19", "space_group": "P2_1/m", "property": "altermagnetism and spin splitting", "method": {"name": "r²SCAN+U (U = 3 eV on Cu)", "program": "dft", "known_error": "Its classing of a given order agreed with a second analysis for all 137 antiferromagnets in our tests, so it is as sure as the calculated order and structure."}, "notes": ["The remaining notes are on the crystal's structure and ground state.", "In our tests on ten oxides and oxychlorides of divalent Cu, the gap in r²SCAN with a U missed measured ones by 0.4 eV on average, and was from 1.0 too narrow to 0.4 too wide.", "r²SCAN+U can choose the wrong magnetic order, or give one to a crystal that really has none."], "structure": {"cell": {"a": 9.962, "b": 8.529, "c": 11.729, "beta": 94.85}, "sites": [["Cs", "2e", 0.0086, 0.25, 0.5465], ["Cs", "2e", 0.4029, 0.25, 0.021], ["Cu", "4f", 0.3498, 0.0067, 0.5156], ["Si", "4f", 0.0568, 0.0656, 0.8853], ["Si", "4f", 0.1707, 0.07, 0.2805], ["Si", "4f", 0.2972, 0.5645, 0.7676], ["Si", "4f", 0.4361, 0.5672, 0.2636], ["O", "2a", 0, 0, 0], ["O", "2e", 0.0909, 0.25, 0.9021], ["O", "2e", 0.1251, 0.25, 0.2504], ["O", "2e", 0.6005, 0.25, 0.7599], ["O", "2e", 0.669, 0.25, 0.2186], ["O", "4f", 0.0512, 0.5428, 0.223], ["O", "4f", 0.1968, 0.5213, 0.8663], ["O", "4f", 0.1937, 0.0321, 0.4128], ["O", "4f", 0.2437, 0.5087, 0.6434], ["O", "4f", 0.3063, 0.0357, 0.2135], ["O", "4f", 0.4407, 0.0219, 0.8136], ["O", "4f", 0.475, 0.5268, 0.3961]], "relaxed_in": "r²SCAN+U (U = 3 eV on Cu)", "starting_structure": "a calculated one from the Materials Project"}, "values": {"is_altermagnet": false, "largest_spin_moment_within_a_sphere_μB": 0.73, "best_other_order_less_best_altermagnet_meV_per_magnetic_atom": -7.3}, "ground_state": {"method": "r²SCAN+U", "program": "dft", "energy_above_hull_meV_per_atom": 0, "magnetic_order": "antiferromagnetic"}, "notes_on_the_results": {"notes": ["In the calculated order, spins are opposed in all of the Cu–Cu pairs at 3.05 Å and in all at 4.15 Å. The real crystal's pattern can be another.", "It isn't an altermagnet, since an inversion takes one spin's atoms to the other's, which makes the two spins' bands the same at every k-point. Of the orders that were searched, the best altermagnet lies 7.3 meV per Cu higher. That compares the best order of each sort on the structure and k-points of the search's rougher runs, and so leaves out what each gains by relaxing."]}}